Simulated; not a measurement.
{"formula": "NiAuF6", "space_group": "C2/c", "property": "a calculation that gave no result", "of": {"calculation": "a fit to the energies of spin orders", "settings": {"transition": "Curie"}}, "method": {"name": "a fit to the energies of spin orders, for the crystal as relaxed in r²SCAN+U (U = 2.4 eV on Ni)", "program": "The DFT code for the ground state"}, "notes": ["The remaining notes are on the crystal's structure and ground state.", "r²SCAN+U can choose the wrong magnetic order, or give one to a crystal that really has none."], "caution": "The crystal's structure or ground state is in some doubt; see the notes after the results.", "structure": {"cell": {"a": 4.992, "b": 8.355, "c": 9.411, "beta": 93.05}, "sites": [["Ni", "4e", 0, 0.3372, 0.25], ["Au", "4a", 0, 0, 0], ["F", "8f", 0.1523, 0.1659, 0.1263], ["F", "8f", 0.1576, 0.4928, 0.1304], ["F", "8f", 0.1626, 0.1664, 0.6223]], "relaxed_in": "r²SCAN+U (U = 2.4 eV on Ni)", "starting_structure": "a calculated one from the Alexandria database"}, "ground_state": {"method": "r²SCAN+U", "program": "dft", "energy_above_hull_meV_per_atom": 54, "magnetic_order": "ferrimagnetic"}, "notes_on_the_results": {"notes": ["The calculation in r²SCAN+U (U = 2.4 eV on Ni) gave no ordering temperature. The couplings were to be fitted to the energies of collinear orders. 13 runs were made, in cells of up to 64 atoms, of which 7 are left out, for moments that changed their sizes or directions. The k-meshes have 24 to 54 points. That leaves too few to fix the couplings, so there are no values. Spins that turn over or change size with their order don't follow a Heisenberg model.", "The remaining notes are on the crystal's structure and ground state.", "The crystal's relaxation began in space group P-31c with 16 atoms in the primitive cell, and didn't keep that symmetry.", "The crystal has moments on Au, which has no U, and in our tests on such compounds the gap in r²SCAN+U was typically a third of HSE06's."]}, "run_times": {"this_calculation": ["r²SCAN+U single point, 13 runs (spin-polarised): from 16 s (32 atoms, 54 k-points) to 93 s (64 atoms, 24 k-points) on 16 vCPUs, summing to 7.2 min."]}}